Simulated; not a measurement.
{"formula": "SrAgBr2Cl", "space_group": "P2_1/m", "property": "refractive index and optical absorption", "method": {"name": "r²SCAN+rVV10 by independent particles, moved to HSE06's gap, without excitons, local fields, phonons or spin–orbit coupling", "program": "dft", "known_error": "In our tests on 54 crystals with direct gaps over 1.2 eV, it missed the refractive index measured below the gap by 3% on average, while Abbe numbers were about a quarter too high, and absorption near the edge was often only half the measured."}, "notes": ["The onsets share the error of HSE06's gap. In our tests on 80 compounds of Cu or Ag, HSE06 missed the measured gap by 0.35 eV on average, and was usually too narrow.", "The remaining notes are on the crystal's structure and ground state.", "r²SCAN+rVV10 puts Cu's and Ag's filled d levels too high, so such a compound's gap is typically 1 to 2 eV too narrow, and can close."], "caution": "The crystal's structure or ground state is in some doubt; see the notes after the results.", "structure": {"cell": {"a": 7.837, "b": 4.435, "c": 8.192, "beta": 88.03}, "sites": [["Ag", "2e", 0.1042, 0.25, -0.0759], ["Sr", "2e", 0.732, 0.25, 0.5891], ["Br", "2e", 0.7209, 0.25, 0.9694], ["Br", "2e", 1.0158, 0.25, 0.3142], ["Cl", "2e", 0.3637, 0.25, 0.6232]], "relaxed_in": "r²SCAN+rVV10", "starting_structure": "a calculated one from the Alexandria database"}, "values": {"refractive_index_at_long_wavelengths": 1.89, "electronic_permittivity": 3.56, "refractive_index_at_589_nm": 1.93, "refractive_index_at_589_nm_by_polarisation": {"at 30° from c": 1.9, "along b": 1.94, "at 28° from a": 1.95}, "birefringence_at_long_wavelengths": 0.035, "birefringence_at_589_nm": 0.041, "abbe_number": 28, "onset_of_direct_absorption_at_1_per_μm_eV": 3.74, "onset_above_band_gap_eV": 0.19, "onset_of_direct_absorption_at_10_per_μm_eV": 5.18, "direct_absorption_at_589_nm_per_μm": 0, "efficiency_of_an_ideal_solar_cell_0.5_μm_thick_by_direct_absorption_percent": 0.5}, "ground_state": {"method": "r²SCAN+rVV10", "program": "dft", "energy_above_hull_meV_per_atom": 85, "magnetic_order": "none"}, "notes_on_the_results": {"notes": ["Every transition is moved up by 0.84 eV, which makes the least direct gap 3.55 eV, as in HSE06. That is also its band gap.", "The transition across r²SCAN+rVV10's least direct gap, at Γ, is weak: its Kane energy 2|p|²/m is 0.42 eV, as a mean over polarisations. The first transition at that point whose mean Kane energy is 1 eV or more lies 0.16 eV higher.", "Some polarisation reaches 1 per μm at 3.63 eV, and at 4.16 eV all of them do, a spread of 0.53 eV. The first polarisation lies along b and the last at 5° from c, 90° apart.", "Up to 11 eV, the mean ε₂, smoothed by 0.1 eV, has peaks of 5.5 at 8.1 eV and 5.3 at 9.2 eV.", "The remaining notes are on the crystal's structure and ground state.", "The crystal's relaxation moved far from the starting structure."]}, "run_times": {"this_property": ["HSE06 single point with band energies (10 atoms, 45 k-points, bands at 5 k-points): 10 s on 16 vCPUs (AMD EPYC).", "r²SCAN+rVV10 single point with independent-particle optics (10 atoms, 60 k-points, 30-point k-mesh for the optics, 111 bands, k·p interpolation between the k-points): 64 s on 4 vCPUs (Intel Xeon).", "r²SCAN+rVV10 single point with independent-particle optics (10 atoms, 60 k-points, 1 k-point for the optics, 32 empty bands): 31 s on 4 vCPUs (Intel Xeon).", "Together these used 9.0 vCPU-minutes."]}}